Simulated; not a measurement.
{"formula": "BaPdTe", "space_group": "I4_1md", "property": "effective masses", "method": {"name": "r²SCAN+rVV10 without spin–orbit coupling or phonons, as the bare bands' conductivity masses, averaged over each edge's carriers at 300 K", "program": "The DFT code and BoltzTraP2 26.3.1"}, "notes": ["A carrier's mass is the harmonic mean over directions.", "The distance to the next band is the least at one k-point, among the states within 0.1 eV of the edge.", "A density-of-states mass gives the effective density of states at 300 K, and can lie under the conductivity mass where a band isn't parabolic.", "Coordinates of k are in the reciprocal axes of the conventional cell.", "The remaining notes are on the crystal's structure and ground state.", "Without spin–orbit coupling, a narrow gap in r²SCAN+rVV10 of a compound of Sb, Te, Hg or Tl can be too wide as well as too narrow."], "caution": "Some of these results are doubtful; see the notes after them.", "values": {"electron_mass_mₑ": 0.33, "electron_masses_by_direction_mₑ": {"in the ab plane": 0.34, "along c": 0.33}, "electron_density_of_states_mass_mₑ": 0.28, "effective_density_of_conduction_states_at_300_K_per_cm3": 3.7e+18, "conduction_bottom_at": "Γ", "distance_to_the_next_conduction_band_eV": 0.74, "hole_mass_mₑ": 0.41, "hole_masses_by_direction_mₑ": {"in the ab plane": 1.3, "along c": 0.17}, "hole_density_of_states_mass_mₑ": 2.1, "effective_density_of_valence_states_at_300_K_per_cm3": 7.5e+19, "valence_top_at": "near k = (0.06, 0.06, 0)", "distance_to_the_next_valence_band_eV": 0.36}, "structure": {"cell": {"a": 4.625, "c": 16.292}, "sites": [["Ba", "4a", 0, 0, 0], ["Pd", "4a", 0, 0, 0.4178], ["Te", "4a", 0, 0, 0.584]], "relaxed_in": "r²SCAN+rVV10", "starting_structure": "a calculated one from the Alexandria database"}, "ground_state": {"method": "r²SCAN+rVV10", "program": "dft", "energy_above_hull_meV_per_atom": 60, "magnetic_order": "none"}, "notes_on_the_results": {"notes": ["The valence band comes within 0.02 eV of its top at Γ too.", "The gap of these bands, 0.59 eV, is well under HSE06's with spin–orbit coupling, 1.06, so a light band's mass is probably too light.", "The remaining notes are on the crystal's structure and ground state.", "Another structure of this formula, one from Alexandria in space group P6_3/mmc, lies 11 meV per atom below the crystal."], "on_the_method": {"known_error": "These bands' gap is far from HSE06's, which our tests don't cover, and a light band's mass can then be off by a factor of two or more."}}, "run_times": {"this_property": ["r²SCAN+rVV10 single point with band energies, 2 runs (6 atoms, 147 k-points): 8 s (bands at 1 k-point) and 17 s (bands at 48 k-points) on 4 vCPUs (AMD EPYC).", "r²SCAN+rVV10 single point with band energies, 5 runs (6 atoms, 147 k-points): from 9 s (bands at 254 k-points) to 22 s (bands at 320 k-points) on 16 vCPUs (AMD EPYC), summing to 77 s.", "BoltzTraP2, band interpolation and Boltzmann transport (6 atoms, 5 bands, 762 irreducible k-points): 26 s on 4 vCPUs (AMD EPYC).", "Together these used 24 vCPU-minutes."]}}